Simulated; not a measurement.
{"material": "amorphous SiO₂/largely crystalline HfO₂ with an oxide layer of 50% Mg and 50% Zr", "family": "dipole layers between amorphous silica and largely crystalline hafnia", "design": {"dopant": "Zr", "codopant": "Mg", "share": 50}, "added_cations_1e14_per_cm2": {"Mg": 3.63, "Zr": 3.63}, "method": "Learned potentials made this structure. NEP89 quenched the two films, and PET-MAD relaxed them, and then, with every mass set to 25 u, melted the middle of the stack at 5000 K, held it at 3200 K for 4.5 ps, cooled it to 1400 K in 9 ps and then to 100 K, and relaxed it. r²SCAN at 500 eV (PAW, Γ point, dipole correction) then relaxed it for up to 12 steps, towards 0.12 eV/Å. Atoms tagged 0 stayed where the potentials put them, and those tagged 2 moved as one body. The undoped stacks' and crystalline oxides' values were calculated beforehand in the DFT code, with the same PAW files. A threshold shift is the vacuum step of a blank, which is the same stack with a layer of HfO₂, less this stack's.", "check_against_measurements": "This method missed its check: for six elements, differences between mean shifts were 0.32 V off, where 0.25 was allowed and predicting no change gives 0.44. That supports a large change's direction, and not its size. The other quantities are unchecked. No measured shift was compared for Zr.", "limits": "There is no silicon channel, gate metal or fixed charge, and the layer was put at the interface by hand. The potentials have no explicit long-range electrostatics. PET-MAD's energies favour large dipoles more than r²SCAN's do, so it probably exaggerates differences between layers. The slab's free faces can set its gap. The melt's height is fixed by an assumed volume for each oxide, which the added thickness mostly repeats.", "note": "This is one small glass. Its step scatters from glass to glass by 0.6 to 1.2 V, depending on the layer, so only the mean of many is a prediction. A state's shares are as the DFT code divides it among the atoms, and another division would give other shares.", "zero_of_the_shifts": "The blank only adds HfO₂ to HfO₂, which should shift nothing, yet its vacuum step lies 0.26 ± 0.05 V from that of the stack with no layer, for an unknown cause. So the zero of these shifts is unsure by about that much, and those from the blank were mostly more negative than the measured ones. This layer's mean shift is negative from the blank and positive from the stack with no layer, so the calculation doesn't show which way it moves a threshold.", "threshold_shift_of_all_cells_V": {"mean": -0.186, "standard_error": 0.068, "cells": 127, "mean_from_the_stack_with_no_layer": 0.075}, "r2SCAN": {"vacuum_step_hafnia_less_silica_eV": -0.179, "slab_gap_eV": 4.022, "highest_filled_state_shares": {"O": 0.96, "Si": 0.0, "Hf": 0.04, "Zr": 0.0, "Mg": 0.0}, "lowest_empty_state_shares": {"O": 0.61, "Si": 0.23, "Hf": 0.03, "Zr": 0.09, "Mg": 0.04}, "threshold_shift_V": -1.675, "largest_force_left_eV_per_angstrom": 0.09, "dopants": {"Mg": {"effective_coordination_number": 4.14, "oxygen_bond_angstrom": 2.014, "share_of_its_oxygens_on_Si": 0.67, "share_of_its_oxygens_on_Hf": 0.4}, "Zr": {"effective_coordination_number": 4.36, "oxygen_bond_angstrom": 2.019, "share_of_its_oxygens_on_Si": 0.38, "share_of_its_oxygens_on_Hf": 0.44}}, "Si_O_Si_bridges": 41, "oxygens_on_one_Si": 14, "O_O_bonds": 0}, "structure_from_the_learned_potentials": {"cell_angstrom": [10.5, 10.5, 29.0], "elements": "O O O O O O O O O O Si O O Si O Si O Si Si Si O O Si O Si Si O O O O O O O O O Si Si Si Si O O O O Si Si Si Si O O O O O O Si O Si Si Si O Si Si O O O Si O O O O O O O Hf O O Hf O O O Hf Hf O Hf O Hf Hf Hf Hf O Hf O O Hf O O O Hf Hf Hf O O O O O O O O O O O O Hf Hf O Hf Hf O O O Hf O O Hf O O O O O Hf O O O O O O Hf O O Hf O O O O Hf Zr O O O O O O Mg Zr Zr O O O O Zr O Mg Mg Mg O", "tags": "00000010100110011001011100111000000101111111001101010010101110101011111111121122221111221121212211222221111222121122121111112121212212212211222211111111111111111111", "positions_angstrom": [[5.554, 1.892, 6.425], [6.562, 4.452, 5.917], [10.26, 9.547, 7.862], [0.335, 1.472, 8.981], [4.855, 10.169, 7.789], [3.696, 0.195, 5.449], [9.736, 4.177, 11.893], [0.95, 10.071, 5.535], [3.102, 1.962, 12.768], [6.982, 8.707, 7.89], [5.445, 3.518, 6.719], [6.84, 7.792, 13.814], [5.064, 1.355, 11.16], [2.313, 3.588, 6.353], [0.058, 5.784, 8.128], [4.185, 6.374, 9.617], [5.51, 7.458, 15.978], [0.138, 5.9, 6.513], [1.889, 1.726, 8.585], [6.842, 6.924, 15.195], [4.656, 7.613, 8.694], [1.31, 4.908, 10.408], [3.452, 0.119, 16.477], [7.708, 3.946, 10.292], [2.177, 0.62, 5.909], [10.296, 10.442, 9.191], [7.428, 3.572, 13.048], [3.683, 3.778, 11.112], [8.748, 1.766, 11.608], [8.821, 9.131, 5.832], [3.919, 3.954, 6.261], [5.776, 3.847, 8.309], [0.394, 7.495, 6.164], [2.238, 0.575, 7.517], [6.264, 9.827, 5.649], [5.555, 10.332, 11.494], [7.304, 8.705, 6.277], [3.622, 2.128, 11.248], [1.09, 6.126, 9.357], [10.092, 5.339, 14.17], [8.772, 10.465, 9.766], [5.644, 5.64, 9.857], [3.467, 6.337, 11.221], [2.549, 4.895, 11.445], [7.601, 5.665, 6.359], [6.919, 4.729, 9.113], [8.528, 0.187, 11.344], [4.631, 9.526, 12.497], [7.612, 5.646, 7.981], [2.683, 6.236, 8.84], [9.173, 5.46, 5.912], [9.453, 9.414, 12.033], [2.057, 3.175, 7.9], [10.387, 9.056, 6.32], [0.791, 9.847, 10.308], [5.102, 0.3, 6.305], [7.003, 3.731, 14.643], [5.566, 8.991, 8.655], [1.344, 8.279, 12.461], [0.396, 8.611, 11.282], [8.362, 3.362, 11.721], [7.103, 7.134, 5.822], [6.95, 5.316, 15.02], [1.957, 2.213, 5.486], [0.169, 4.143, 13.239], [1.336, 4.87, 6.003], [5.754, 9.493, 10.137], [7.875, 2.898, 15.745], [1.802, 4.552, 12.861], [0.355, 7.354, 10.19], [2.764, 1.628, 9.954], [7.112, 10.356, 12.042], [4.913, 2.969, 18.387], [10.108, 9.937, 15.066], [10.07, 7.241, 17.856], [1.384, 7.22, 22.019], [6.792, 6.902, 18.087], [8.459, 7.004, 19.938], [8.383, 5.855, 23.495], [10.134, 4.555, 23.124], [4.886, 1.971, 22.022], [4.886, 5.852, 23.491], [10.196, 5.803, 19.4], [6.51, 4.138, 17.9], [1.268, 3.52, 17.375], [8.322, 8.33, 18.337], [6.632, 9.804, 23.121], [6.636, 4.559, 23.122], [8.485, 4.478, 19.466], [6.59, 0.291, 19.384], [6.632, 8.332, 21.729], [4.883, 1.68, 19.922], [1.383, 1.97, 22.023], [1.442, 6.851, 19.928], [1.382, 8.66, 23.544], [8.382, 0.602, 23.498], [5.042, 8.067, 18.139], [10.112, 0.58, 19.294], [10.132, 9.806, 23.122], [3.135, 3.081, 21.737], [10.134, 3.082, 21.736], [8.381, 8.661, 23.541], [4.887, 3.412, 23.548], [3.512, 9.153, 17.182], [1.338, 9.823, 18.724], [4.88, 6.956, 19.883], [1.221, 4.453, 19.217], [4.88, 0.602, 23.494], [10.134, 8.331, 21.732], [3.134, 8.333, 21.732], [4.864, 4.425, 19.794], [8.383, 7.22, 22.017], [3.076, 5.542, 19.4], [10.24, 2.06, 17.781], [4.883, 7.22, 22.017], [3.135, 4.555, 23.124], [1.418, 1.556, 19.92], [1.384, 5.851, 23.492], [9.538, 9.883, 17.631], [6.668, 5.498, 19.474], [8.36, 7.504, 15.741], [1.529, 5.193, 16.277], [0.722, 9.218, 16.78], [9.795, 4.577, 17.311], [8.384, 3.412, 23.548], [8.351, 1.78, 19.661], [10.131, 5.803, 21.536], [8.349, 9.738, 19.787], [8.384, 1.969, 22.024], [6.638, 9.414, 17.846], [1.383, 3.409, 23.551], [3.126, 0.554, 21.537], [1.165, 7.579, 15.742], [3.134, 5.804, 21.537], [10.129, 0.553, 21.538], [3.002, 0.235, 19.469], [4.883, 8.66, 23.545], [6.631, 0.554, 21.537], [8.323, 3.086, 17.925], [4.768, 9.649, 19.526], [1.381, 0.601, 23.496], [6.635, 5.804, 21.534], [6.636, 3.082, 21.734], [3.132, 9.807, 23.122], [3.163, 6.643, 15.696], [5.542, 2.945, 14.795], [0.138, 2.702, 13.872], [3.562, 6.602, 17.736], [3.781, 5.082, 14.632], [7.158, 10.29, 14.827], [1.923, 0.097, 15.911], [5.225, 9.135, 14.438], [10.249, 6.098, 15.984], [3.498, 3.178, 14.38], [2.17, 2.616, 15.7], [3.558, 1.206, 17.732], [6.522, 1.623, 17.776], [4.599, 0.384, 15.409], [8.479, 9.146, 14.205], [3.226, 3.896, 17.924], [0.681, 1.22, 14.878], [3.225, 8.122, 12.547], [6.394, 1.279, 15.789], [3.567, 7.994, 14.384]]}, "structure_after_r2SCAN": {"cell_angstrom": [10.5, 10.5, 29.0], "elements": "O O O O O O O O O O Si O O Si O Si O Si Si Si O O Si O Si Si O O O O O O O O O Si Si Si Si O O O O Si Si Si Si O O O O O O Si O Si Si Si O Si Si O O O Si O O O O O O O Hf O O Hf O O O Hf Hf O Hf O Hf Hf Hf Hf O Hf O O Hf O O O Hf Hf Hf O O O O O O O O O O O O Hf Hf O Hf Hf O O O Hf O O Hf O O O O O Hf O O O O O O Hf O O Hf O O O O Hf Zr O O O O O O Mg Zr Zr O O O O Zr O Mg Mg Mg O", "tags": "00000010100110011001011100111000000101111111001101010010101110101011111111121122221111221121212211222221111222121122121111112121212212212211222211111111111111111111", "positions_angstrom": [[5.554, 1.892, 6.425], [6.562, 4.452, 5.917], [10.26, 9.547, 7.862], [0.335, 1.472, 8.981], [4.855, 10.169, 7.789], [3.696, 0.195, 5.449], [9.884, 4.084, 11.857], [0.95, 10.071, 5.535], [3.34, 1.911, 12.726], [6.982, 8.707, 7.89], [5.445, 3.518, 6.719], [7.415, 7.628, 13.747], [5.14, 1.343, 10.997], [2.313, 3.588, 6.353], [0.058, 5.784, 8.128], [4.204, 6.352, 9.58], [6.023, 7.301, 15.837], [0.138, 5.9, 6.513], [1.889, 1.726, 8.585], [7.392, 6.757, 15.134], [4.656, 7.613, 8.694], [1.381, 4.84, 10.326], [4.107, -0.193, 16.275], [7.762, 3.953, 10.276], [2.177, 0.62, 5.909], [10.296, 10.442, 9.191], [7.599, 3.458, 13.023], [3.748, 3.749, 10.995], [8.864, 1.724, 11.52], [8.821, 9.131, 5.832], [3.919, 3.954, 6.261], [5.776, 3.847, 8.309], [0.394, 7.495, 6.164], [2.238, 0.575, 7.517], [6.264, 9.827, 5.649], [5.606, 10.341, 11.442], [7.304, 8.705, 6.277], [3.71, 2.114, 11.166], [1.144, 6.082, 9.323], [10.28, 5.05, 14.203], [8.787, 10.391, 9.77], [5.671, 5.643, 9.842], [3.497, 6.313, 11.149], [2.621, 4.859, 11.372], [7.601, 5.665, 6.359], [6.919, 4.729, 9.113], [8.569, 0.152, 11.351], [4.704, 9.525, 12.456], [7.612, 5.646, 7.981], [2.721, 6.193, 8.768], [9.173, 5.46, 5.912], [9.552, 9.373, 11.982], [2.057, 3.175, 7.9], [10.387, 9.056, 6.32], [0.856, 9.834, 10.246], [5.102, 0.3, 6.305], [7.452, 3.564, 14.673], [5.566, 8.991, 8.655], [1.436, 8.327, 12.436], [0.497, 8.602, 11.225], [8.492, 3.317, 11.664], [7.103, 7.134, 5.822], [7.398, 5.146, 15.029], [1.957, 2.213, 5.486], [0.382, 3.959, 13.166], [1.336, 4.87, 6.003], [5.798, 9.447, 10.128], [8.454, 2.717, 15.625], [1.903, 4.593, 12.781], [0.458, 7.316, 10.188], [2.764, 1.597, 9.947], [7.133, 10.397, 11.999], [5.528, 2.706, 18.194], [10.793, 9.736, 14.948], [10.675, 6.935, 17.736], [2.005, 6.924, 21.854], [7.378, 6.622, 17.898], [9.051, 6.714, 19.764], [9.004, 5.558, 23.33], [10.755, 4.259, 22.958], [5.507, 1.675, 21.857], [5.507, 5.556, 23.326], [10.799, 5.51, 19.268], [7.129, 3.873, 17.755], [1.826, 3.239, 17.28], [8.933, 8.045, 18.158], [7.253, 9.508, 22.956], [7.258, 4.262, 22.957], [9.078, 4.184, 19.349], [7.212, 0.004, 19.228], [7.253, 8.035, 21.564], [5.48, 1.404, 19.736], [2.004, 1.673, 21.858], [2.06, 6.565, 19.759], [2.004, 8.364, 23.379], [9.003, 0.306, 23.333], [5.629, 7.794, 17.978], [10.732, 0.28, 19.131], [10.753, 9.51, 22.957], [3.756, 2.785, 21.572], [10.755, 2.785, 21.57], [9.002, 8.365, 23.376], [5.508, 3.115, 23.383], [4.052, 8.832, 16.966], [1.996, 9.598, 18.537], [5.499, 6.669, 19.715], [1.844, 4.165, 19.105], [5.501, 0.306, 23.328], [10.755, 8.035, 21.567], [3.755, 8.036, 21.566], [5.463, 4.135, 19.615], [9.004, 6.923, 21.851], [3.684, 5.248, 19.245], [10.833, 1.768, 17.638], [5.504, 6.924, 21.852], [3.756, 4.259, 22.959], [2.042, 1.302, 19.744], [2.006, 5.554, 23.327], [10.202, 9.573, 17.477], [7.265, 5.232, 19.31], [8.898, 7.311, 15.717], [2.089, 4.928, 16.139], [1.417, 9.009, 16.588], [10.413, 4.296, 17.239], [9.006, 3.116, 23.383], [8.971, 1.484, 19.523], [10.752, 5.506, 21.371], [8.971, 9.453, 19.612], [9.005, 1.673, 21.858], [7.245, 9.142, 17.688], [2.004, 3.113, 23.386], [3.747, 0.257, 21.372], [1.736, 7.318, 15.584], [3.755, 5.508, 21.372], [10.75, 0.257, 21.373], [3.642, 0.013, 19.302], [5.504, 8.364, 23.38], [7.252, 0.258, 21.372], [8.928, 2.808, 17.822], [5.36, 9.371, 19.339], [2.002, 0.305, 23.331], [7.256, 5.508, 21.369], [7.258, 2.786, 21.569], [3.753, 9.511, 22.957], [3.687, 6.354, 15.561], [6.032, 2.731, 14.989], [0.5, 2.471, 13.665], [4.165, 6.304, 17.576], [4.23, 4.787, 14.426], [7.97, 10.231, 14.615], [2.611, -0.148, 15.632], [5.694, 8.786, 14.178], [10.816, 5.836, 15.925], [4.047, 2.899, 14.376], [2.601, 2.364, 15.563], [4.23, 0.91, 17.503], [7.174, 1.351, 17.644], [5.301, 0.01, 15.236], [9.151, 8.921, 14.173], [3.819, 3.597, 17.733], [1.273, 1.038, 14.649], [3.325, 8.096, 12.517], [7.033, 1.011, 15.682], [4.079, 7.612, 14.145]]}, "run_times": ["melt and quench of 2 cells with the learned potential PET-MAD, 64 runs (164 atoms): 2,145 to 4,724 s each on 4 vCPUs (AMD EPYC, Intel Xeon).", "r²SCAN relaxation, 127 runs (164 atoms): 98 to 1,416 s each on 16 vCPUs (AMD EPYC, Intel Xeon).", "HSE06 single point, 4 runs (164 atoms): 370 to 740 s each on 16 vCPUs (AMD EPYC, Intel Xeon)."]}